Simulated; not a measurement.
{"formula": "CsF", "space_group": "Fm-3m", "property": "the band gap in LAK, TASK, mTASK or HLE17, semilocal stand-ins for a hybrid", "method": {"name": "a meta-GGA made for gaps, starting from the crystal as relaxed in r²SCAN", "program": "VASP 6.6.1", "settings": {"functional": "TASK"}, "run_in": "TASK", "in_general": "Each meta-GGA is self-consistent on the ground state's structure and magnetic order, without spin–orbit coupling. In our tests against measured gaps, mean errors for s–p semiconductors and wide-gap insulators were: TASK +0.1 and −0.5 eV, mTASK +0.4 and +0.5, LAK −0.2 and −2.4, HLE17 −0.3 and −1.7, and r²SCAN −0.6 and −2.5. All were low for oxides with empty d shells, and TASK averaged −0.7 in oxides and fluorides. VASP gives the levels, and our own scripts find the band edges. Any check in GPAW calls Libxc through a wrapper of our own for LAK and HLE17, and makes some of its PAW files afresh."}, "values": {"band_gap_in_TASK_in_eV": 8.07, "excess_of_the_least_direct_gap_over_the_band_gap_in_TASK_in_eV": 0}, "structure": {"cell": {"a": 6.012}, "sites": [["Cs", "4a", 0, 0, 0], ["F", "4b", 0.5, 0.5, 0.5]], "relaxed_in": "r²SCAN", "starting_structure": "a measured one from the Crystallography Open Database"}, "notes_on_the_results": {"notes": ["Band gap in TASK, by VASP, on the structure that r²SCAN gave: 8.07 eV, direct, at X.", "Band gap in r²SCAN itself, by our DFT code in the ground state: 6.14 eV, indirect, from X to Γ."]}, "run_times": {"this_calculation": ["VASP, TASK ground state and band-edge search (2 atoms, 6×6×6 k-mesh): 29 s on 16 vCPUs (AMD EPYC)."]}}